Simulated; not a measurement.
{"formula": "Ca2ZnO3", "space_group": "Cmc2_1", "property": "piezoelectric response", "method": {"name": "r²SCAN, from the Berry phases and stresses of strained cells, the Born charges and the vibrations at Γ, at 0 K", "program": "dft", "known_error": "In our tests of r²SCAN on three crystals like wurtzite, d₃₃ was 2 to 20% from the measured one, and a soft crystal's coefficients, or those whose electrons' and atoms' parts largely cancel, can be much further off."}, "notes": ["The coefficients are the independent ones of one domain, in Voigt's notation, with x along a and y in the plane of a and b. e is for a held strain, and d for a free crystal.", "The remaining notes are on the crystal's structure and ground state.", "The gap in r²SCAN is typically 20 to 30% too narrow, by our tests."], "values": {"largest_longitudinal_e_C_per_m2": 1.68, "largest_longitudinal_d_pC_per_N": 17.9, "largest_shear_d_pC_per_N": 21.1, "size_of_hydrostatic_d_pC_per_N": 6.9, "largest_longitudinal_g_mV_m_per_N": 115, "largest_thickness_coupling_k2_percent": 14.7, "largest_shear_thickness_coupling_k2_percent": 15.1, "largest_clamped_film_e31f_C_per_m2": 1.21, "largest_harvesting_figure_GPa": 10.3, "e_C_per_m2": {"e15": 0.08, "e24": 0.12, "e31": 0.21, "e32": 0.36, "e33": -1.68}, "d_pC_per_N": {"d15": 1.5, "d24": 2.0, "d31": 2.0, "d32": 9.0, "d33": -17.9}, "elastic_constants_GPa": {"C11": 147, "C12": 116, "C13": 63.1, "C22": 151, "C23": 68.8, "C33": 136, "C44": 59.4, "C55": 53.6, "C66": 15.1}}, "structure": {"cell": {"a": 11.246, "b": 6.483, "c": 4.83}, "sites": [["Ca", "8b", 0.1601, 0.1772, 0], ["Zn", "4a", 0, 0.3382, 0.4701], ["O", "4a", 0, 0.3683, 0.051], ["O", "8b", 0.1536, 0.1766, 0.5095]], "relaxed_in": "r²SCAN", "starting_structure": "a calculated one from the Alexandria database"}, "ground_state": {"method": "r²SCAN", "program": "dft", "energy_above_hull_meV_per_atom": 100, "magnetic_order": "none"}, "notes_on_the_results": {"notes": ["The longitudinal e is largest in size along c, at −1.68 C/m². Of that, +0.13 comes from the electrons with the atoms held, and −1.81 from the atoms' shifts, to which the vibration at 256 cm⁻¹ (41% O, 30% Ca and 29% Zn, by kinetic energy) gives −1.09.", "A plate's most nearly longitudinal thickness vibration has a coupling k² of up to 14.7%, with the plate's normal along c. Along it, the static permittivity with the cell held is 13.7, and the stiffness against stretching is 136 GPa. A shear thickness vibration's k² is up to 15.1%, with the normal along (x, y, z) = (0.00, 0.60, 0.80). Its motion is along (x, y, z) = (0.00, 0.78, −0.63), with an e of 0.83 C/m² in size and a stiffness at zero field of 38.4 GPa. The static permittivity along that normal is 11.3.", "In a film that its substrate holds in the plane, the transverse coefficient e₃₁,f, which is the charge on its faces for a stretch in the plane, is up to 1.21 C/m² in size, with the film's normal along c. With that normal, e₃₁,f is +1.21 C/m² for a stretch along (x, y, z) = (0.00, 1.00, 0.00), against +0.99 for one across that. Of the +1.21, −0.14 comes from the electrons with the atoms held, and +1.35 from the atoms' shifts. The harvesting figure e₃₁,f²/ε is up to 10.3 GPa, with the normal along c, where the film's relative permittivity is 16.0.", "In size, the largest longitudinal d is 17.9 pC/N, along c. The largest voltage coefficient g of a plate with electrodes on its faces, which is d over the free crystal's permittivity, both along its normal, is 115 mV m/N, along c. The largest shear coefficient of any cut is 21.1 pC/N in size, with the field along (x, y, z) = (0.00, 0.57, 0.82), and the shear in a plane that contains the field. The hydrostatic coefficient, which is the polarisation that an equal pressure on all sides gives, is 6.9 pC/N in size. For a field along the polar axis, in whichever sense gives the larger result, the least of the three principal strain coefficients is −9.0 pC/N."]}, "run_times": {"this_property": ["r²SCAN DFPT Γ-point phonons, permittivity and Born charges with their ground state (12 atoms, 48 k-points, further k-points of its own for the field's response): 32 s on 16 vCPUs (AMD EPYC).", "r²SCAN single point with Berry-phase polarisation, 7 runs (12 atoms, 80 k-points): 26 to 53 s each on 4 vCPUs (AMD EPYC), summing to 3.8 min.", "Together these used 24 vCPU-minutes."]}}